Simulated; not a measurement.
{"formula": "Rb2Ra2O3", "space_group": "C2/m", "property": "spin–orbit splittings at the band edges", "method": {"name": "r²SCAN with spin–orbit coupling", "program": "dft", "known_error": "In our tests on 11 semiconductors with no atom heavier than tellurium, r²SCAN's split-off energies were typically 5% under the measured ones (in Carrier and Wei, arXiv:cond-mat/0403409), while its gaps are usually too narrow, and its spin splittings have had only one test against measurement (Sakano et al., arXiv:1205.3005)."}, "notes": ["The bands, and so the gap, were made self-consistent with spin–orbit coupling, with no atom moved.", "The crystal has an inversion, which with time reversal keeps every level twofold, so no band's spins are split.", "Coordinates of k are in the reciprocal axes of the conventional cell.", "The remaining notes are on the crystal's structure and ground state.", "Nearly all the compounds of Ra from which the hull is built are copies of like elements' compounds, so a missing competing phase is likelier than usual."], "caution": "The crystal's structure or ground state is in some doubt; see the notes after the results.", "values": {"r²SCAN_gap_without_the_coupling_eV": 0.91, "r²SCAN_gap_with_the_coupling_eV": 0.81, "valence_top_at": "zone-boundary point k = (0.5, 0.5, −0.5)", "conduction_bottom_at": "Γ", "valence_spin_splitting_meV": 0, "valence_spin_splitting_coefficient_α_eV_Å": 0, "conduction_spin_splitting_meV": 0, "conduction_spin_splitting_coefficient_α_eV_Å": 0}, "structure": {"cell": {"a": 13.495, "b": 4.025, "c": 6.976, "beta": 102.81}, "sites": [["Rb", "4i", 0.1483, 0, 0.3657], ["Ra", "4i", 0.3758, 0, 0.1053], ["O", "2a", 0, 0, 0], ["O", "4i", 0.2432, 0, 0.7813]], "relaxed_in": "r²SCAN+rVV10", "starting_structure": "a guess, made by putting other elements into another crystal's structure, with its cell estimated from like compounds, by learned potentials and a fit to DFT's volumes"}, "ground_state": {"method": "r²SCAN+rVV10", "program": "dft", "energy_above_hull_meV_per_atom": 34, "magnetic_order": "none"}, "notes_on_the_results": {"notes": ["Without the coupling, neither edge is a threefold level that lies clear of the other bands, so no split-off energy is given.", "The remaining notes are on the crystal's structure and ground state.", "At its size, the gap in r²SCAN+rVV10 is typically 20 to 40% too narrow, by our tests, and can be under half the real one."]}, "run_times": {"this_property": ["r²SCAN single point, 2 runs (7 atoms): 5 s (60 k-points) and 23 s (225 k-points) on 4 vCPUs.", "r²SCAN single point with band energies (7 atoms, 128 k-points, bands at 181 k-points): 9 s on 16 vCPUs (Intel Xeon).", "r²SCAN single point with band energies (7 atoms, 128 k-points, bands at 35 k-points): 18 s on 4 vCPUs (Intel Xeon).", "r²SCAN+SOC single point with band energies (7 atoms, 80 k-points, with a search for the band edges over many further k-points): 49 s on 16 vCPUs (AMD EPYC).", "Together these used 19 vCPU-minutes."]}}